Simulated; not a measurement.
{"formula": "PuRh2", "space_group": "Fd-3m", "property": "a calculation that gave no result", "of": {"calculation": "a slab", "settings": {"faces": 3, "most_electrons": 2100, "hybrid_electrons": 1200, "states": true, "thickness": 12, "hybrid": false}, "face": "(1 0 0)", "cut": "2 of 3"}, "method": {"name": "a slab, for the crystal as relaxed in r²SCAN", "program": "dft"}, "notes": ["The remaining notes are on the crystal's structure and ground state.", "A partly filled 5f shell has several states in r²SCAN, and a calculation can end in one that is up to 0.1 eV per atom above the lowest, with another gap and another ranking of the magnetic orders. In our tests, r²SCAN's volumes for metals with moments on plutonium ran from 6% too small to 10% too large.", "The ground state's moments on plutonium are the spins alone, without the orbital moments that spin–orbit coupling brings. The real moments on plutonium, and their order, may be quite different, and in many such metals they vanish.", "DFT can miss strong correlation in the 5f bands of plutonium, so the real states at the Fermi level may be quite different.", "r²SCAN can give a metal moments that are too large, or that the real one lacks, and can choose the wrong order."], "caution": "The crystal's structure or ground state is in some doubt; see the notes after the results.", "structure": {"origin_choice": 2, "cell": {"a": 7.519}, "sites": [["Pu", "8a", 0.125, 0.125, 0.125], ["Rh", "16d", 0.5, 0.5, 0.5]], "relaxed_in": "r²SCAN", "starting_structure": "a measured one from the Crystallography Open Database"}, "ground_state": {"method": "r²SCAN", "program": "dft", "energy_above_hull_meV_per_atom": 0, "magnetic_order": "ferromagnetic", "kind_of_order_is_decided_in_this_method": false}, "notes_on_the_results": {"notes": ["The slab of (1 0 0) gave no values. A run needed more time or memory than it was given.", "The remaining notes are on the crystal's structure and ground state.", "The magnetic order is undecided, since an order that lay near or below parallel spins in rougher runs has no final run on this structure.", "A distortion to a lower symmetry shifts atoms by up to 0.03 Å, which is averaged out in the structure that is given.", "Spin–orbit coupling takes the ground state's density of states at the Fermi level from 1.13 to 1.44 per eV per atom. So large a change may come from a sharp peak, and is then unreliable."]}, "run_times": {"this_calculation": ["The learned potential PET-OMat, first guess at the structure, which DFT may not use (24 atoms): 9 s on 4 vCPUs (AMD EPYC).", "The learned potential PET-OMat, screening and relaxations of candidate slabs, 3 runs (at most 96 atoms): from 1.9 min (1 face) to 8.2 min (5 faces) on 16 vCPUs (AMD EPYC), summing to 14 min.", "r²SCAN relaxation in a fixed cell, with its SCF unconverged, 4 runs (72 atoms, 16 k-points, spin-polarised, cell with vacuum): 91 min to 3.8 h each on 32 vCPUs (Intel Xeon), summing to 12 h.", "r²SCAN relaxation in a fixed cell, with its SCF unconverged, 7 runs (spin-polarised, cell with vacuum): from 12 min (24 atoms, 35 k-points) to 3.4 h (48 atoms, 28 k-points) on 16 vCPUs, summing to 14 h.", "r²SCAN relaxation in a fixed cell, out of memory, 5 runs (spin-polarised, cell with vacuum): from 6 s (48 atoms, 28 k-points) to 10 s (72 atoms, 16 k-points) on 32 vCPUs (Intel Xeon), summing to 39 s.", "r²SCAN relaxation in a fixed cell, 2 runs (24 atoms, 35 k-points, spin-polarised, cell with vacuum, 8 steps): 52 to 71 min each on 16 vCPUs (Intel Xeon).", "r²SCAN relaxation in a fixed cell (24 atoms, 35 k-points, spin-polarised, cell with vacuum, 8 steps): 1.7 h on 32 vCPUs (Intel Xeon).", "r²SCAN single point, 2 runs (24 atoms, spin-polarised): 36 min (88 k-points, cell with vacuum) and 2.3 h (616 k-points) on 16 vCPUs (Intel Xeon).", "r²SCAN single point, 2 runs (24 atoms, 88 k-points, spin-polarised, cell with vacuum): 55 to 63 min each on 32 vCPUs (Intel Xeon).", "r²SCAN single point, with its SCF unconverged, 3 runs (24 atoms, spin-polarised): from 31 min (88 k-points, cell with vacuum) to 70 min (616 k-points) on 16 vCPUs (Intel Xeon), summing to 2.4 h.", "r²SCAN single point, out of memory (24 atoms, 616 k-points, spin-polarised): 3 s on 32 vCPUs (Intel Xeon).", "Together these used 853 vCPU-hours."]}}